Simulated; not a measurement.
{"formula": "Mg2Ag4Zn3", "space_group": "C2/m", "property": "Bader charges", "method": {"name": "r²SCAN, with Bader's analysis of the density", "program": "our DFT code", "known_error": "In our tests on over 100 crystals, our DFT code's and VASP's mean charges of an element differed by 0.01 e in the median, and by about 0.3 e at most, in perchlorates, where our DFT code's match a calculation with all the electrons."}, "notes": ["Sites are numbered by element in the order of the structure's list, and are given only where an element's atoms differ by 0.05 e or more.", "A Bader charge is not an oxidation state: in a salt it's usually smaller, and in an alloy it also counts how the atoms share the space.", "Our own script averages the atoms' charges, and gives any maximum of the density on a bond between two like atoms of a non-metal or metalloid to those atoms.", "Electrons between the atoms, as in an electride, count as an atom's unless the density has a maximum there."], "caution": "The crystal's structure or ground state is in some doubt; see the notes after the results.", "structure": {"cell": {"a": 7.989, "b": 4.485, "c": 8.333, "beta": 87.69}, "sites": [["Mg", "4i", 0.3594, 0, 0.7716], ["Ag", "4i", -0.0366, 0, 0.3341], ["Ag", "4i", 0.3189, 0, 0.1062], ["Zn", "2a", 0, 0, 0], ["Zn", "4i", 0.296, 0, 0.4292]], "relaxed_in": "r²SCAN", "starting_structure": "a calculated one from the Alexandria database"}, "values": {"mean_charges_e": {"Mg": 1.58, "Ag": -0.76, "Zn": -0.04}, "charges_of_unlike_sites_e": {"Ag1": -0.73, "Ag2": -0.79, "Zn1": 0.09, "Zn2": -0.1}, "mean_basin_volumes_Å3": {"Mg": 6.0, "Ag": 22.1, "Zn": 16.2}}, "ground_state": {"method": "r²SCAN", "program": "our DFT code", "energy_above_hull_meV_per_atom": 26, "magnetic_order": "none"}, "notes_on_the_results": {"notes": ["The remaining notes are on the crystal's structure and ground state.", "The crystal's relaxation moved far from the starting structure."]}, "run_times": {"this_property": ["Our DFT code, r²SCAN single point with Bader charges (9 atoms, 605 k-points): 23 s on 16 vCPUs (Intel Xeon)."]}}